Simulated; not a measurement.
{"property": "core-level binding energies and their shifts (XPS)", "surface": "bare C54-TiSi₂(001)", "species": "C4F6 (hexafluorobutadiene), after a reaction on the surface. It is split into C4F3 (bonded to the surface's Si and Ti) and 3 × F (bonded to the surface's Ti). Within the adsorbate 3 C–F bonds opened. Within the slab 2 Si–Si bonds opened.", "structure_from": "r²SCAN+rVV10 in our DFT code relaxed it, after a search with a learned potential. That search was for the whole adsorbate and met this product on the way, so other products may lie lower, and the barrier to it wasn't calculated. In that functional it lies at -8.75 eV from the clean slab and the free adsorbate.", "series": ["Core levels of the products of the adsorption of the fluorocarbons on bare C54-TiSi₂(001), changing the carbon frame", "Core levels of the products of the adsorption of C4F6 on bare silicides and aluminides, changing the compound"], "slab": "The slab was cut from the bulk crystal, with 4 atomic layers. The lowest 2 are held at the bulk's places. Here its cell has 32 Ti, 64 Si, 6 F and 4 C in all, on 1.57 nm², which makes 0.64 of the added species per nm². This four-layer slab takes a slight (2×1) distortion, which is calculated and not a measured one. The clean face is metastable, as a rearranged form of a slab of 96 atoms lies about 1.1 eV lower in r²SCAN+rVV10.", "definition": "A binding energy is the energy that takes one electron out of that atom's core shell, with the other electrons relaxed and the nuclei held, as in the main line of an X-ray photoelectron spectrum (XPS). It counts from the Fermi level. For a shift from a gas, the clean face's work function is added. A shift is this line less the other, so that a positive one is a higher binding energy. Its initial-state part is the change in the depth of the shell's Kohn–Sham level without a hole, and its final-state part is the rest, which is negative where the hole is better screened. Satellites, multiplets and vibrations are left out.", "method": "Plane-wave PAW DFT in VASP 6.6.1, in r²SCAN, RPBE and PBEsol, all on that one structure, with a cutoff of 450 eV, real-space projectors, Gaussian smearing of 0.15 eV, a Γ-centred 3×3 mesh, and the Coulomb kernel cut off across the vacuum. The PAW files are Ti_sv, Si_GW, F and C. Each energy is the difference of two self-consistent total energies, with and without the hole (ΔSCF). The hole is spherical and has no spin, and the rest of the core is frozen. The runs have no spin. The electron goes to the Fermi level. Our own classical correction, for a charge and its mirror image with the calculated dipole, takes out the repulsion of the hole's periodic images. Charges are Bader's, from critic2, and count the hole's own. They're only a rough guide to a shift, since a hole makes its atom's basin swell, and the border between two atoms of one element moves easily. So a species' gain of Bader electrons overstates what the hole draws from the slab, most of all where its atom is bonded to the surface. A bond here is a distance within about 0.4 Å of the sum of two covalent radii.", "scale": "The calculation gives only differences, so each functional is made to match one measured line of each element, which no shift depends on: F 1s at 694.31 eV in HF gas (as given by Beach, 1985); C 1s at 290.84 eV in CH4 gas (as given by Wang and Chong, 2025); Ti 2p3/2 at 453.8 eV from the Fermi level in titanium (as given by the X-Ray Data Booklet); Si 2p3/2 at 107.1 eV in SiH4 gas (our estimate from the 107.3 eV that Ozaki et al., 2016 give for Si 2p, which we take for the doublet's centre).", "known_errors": "Our lab check was on faces of metals, clean and with atoms or small molecules. r²SCAN missed 19 measured shifts of the substrate's own top atoms by 0.07 eV on average, or 20% of their mean size (RPBE by 0.06 eV and PBEsol by 0.06 eV), and by 0.1 at most, and had the right sign in 15 of the 15 of 0.2 eV or more. It missed 34 binding energies by 0.20 eV on average, or 0.05% (RPBE by 0.26 eV and PBEsol by 0.27 eV), and by 0.7 at most. In a change of those from one species or surface to another it missed by 0.29 eV, or 23% of the changes' mean size. That met our own marks. It had no case like this one, with such a species on this sort of substrate, so these values' errors may be larger. The scale of Ti is set in a metallic crystal, and carries over to other materials less well. On such scales r²SCAN's binding energies of gases were off from measurements by -0.1 to +0.1 eV for Sn, -1.2 to -0.3 eV for Ti, -1.1 to -0.3 eV for Cr, +0.3 to +0.4 eV for Fe and +0.2 to +0.9 eV for Co (at most 0.3%), and no other element was tested. A distance between such a line and another element's has that error too, and shifts between like compounds should be surer. On the molecules by which we chose the PAW files, r²SCAN's shifts differed on average from those of all-electron PySCF, whose whole core relaxes, by 0.03 eV for F (3%; 8 molecules; 0.01 eV in the final-state part alone), 0.05 eV for C (1%; 10 molecules; 0.03 eV in the final-state part alone), 0.09 eV for Ti (3%; 3 molecules; 0.10 eV in the final-state part alone) and 0.18 eV for Si (7%; 6 molecules; 0.11 eV in the final-state part alone). In tests on Al, Cu or Ru, a line moved by 0.02 eV on average and 0.07 at most with the holes twice as far apart, at the same coverage (6 holes, in PBEsol); by 0.01 eV on average and 0.02 at most with a finer k-mesh (6 holes, in PBEsol); by 0.04 eV on average and 0.14 at most with a cutoff of 600 eV and exact projectors (6 holes, in r²SCAN). At the top of a tall species the holes' distance moved one by 0.11 eV. No thicker slab of a metal was tested. No shift of a surface species from a free molecule was checked against measurements, and such a one also has the error of the face's vacuum level. The lines are for this coverage, and include the field of the species in the other cells. In three PBEsol tests outside metals, a quarter of the coverage moved a line by 0.14 to 0.37 eV, or 14 to 27% of the species' change to the vacuum level. A line also depends on its structure: bonds 0.02 Å shorter moved one molecule's Hf 4f by 0.22 eV.", "not_calculated": "The lines of 1 further sort of atom in or beside the species.", "substrate": {"about": "Its own lines are of a hole in a supercell of 108 atoms of the bulk crystal, at the slab's calculated lattice. The scales' crystals have lattices of their own, so even a pure metal's line can differ a little from the one that sets its scale.", "binding_energy_eV": {"Ti 2p3/2": {"r²SCAN": 453.35, "RPBE": 453.39, "PBEsol": 453.36}, "Si 2p3/2": {"r²SCAN": 98.97, "RPBE": 99.08, "PBEsol": 99.16}}, "clean_face's_work_function_eV": {"r²SCAN": 3.76, "RPBE": 3.66, "PBEsol": 3.84}, "work_function_with_the_species_in_r²SCAN_eV": 4.86}, "lines": [{"line": "F 1s", "atom": "F1", "which_is": "F, bonded to Ti of the surface", "atoms_like_it_with_itself": 3, "bond_lengths_ang": {"surface Ti": [1.81]}, "height_over_the_clean_face's_outermost_heavy_atom_ang": 1.9, "binding_energy_eV": {"r²SCAN": 683.54, "RPBE": 683.5, "PBEsol": 683.62}, "shifts": [{"from": "free C4F6's F bonded to C (the mean of 4 such atoms, at 694.78 eV in r²SCAN)", "eV": {"r²SCAN": -7.48, "RPBE": -7.41, "PBEsol": -7.3}, "initial-state_part_in_r²SCAN_eV": -3.82, "final-state_part_in_r²SCAN_eV": -3.66}], "in_r²SCAN": {"bader_charge_without_and_with_the_hole_e": [-0.68, -0.01], "species'_gain_of_bader_electrons_with_the_hole": 0.46, "range_of_the_like_atoms'_initial-state_shifts_from_this_one_eV": [-0.06, 0.09], "correction_for_the_hole's_images_already_included_eV": -0.01}}, {"line": "C 1s", "atom": "C2", "which_is": "C in C4F3, bonded to 2 C, and to Si and Ti of the surface", "atoms_like_it_with_itself": 1, "bond_lengths_ang": {"C": [1.39, 1.43], "surface Si": [1.88], "surface Ti": [2.4]}, "height_over_the_clean_face's_outermost_heavy_atom_ang": 1.4, "binding_energy_eV": {"r²SCAN": 283.59, "RPBE": 283.6, "PBEsol": 283.78}, "shifts": [{"from": "free C4F6's C bonded to 2 C and F", "eV": {"r²SCAN": -6.82, "RPBE": -6.59, "PBEsol": -6.48}, "initial-state_part_in_r²SCAN_eV": -3.1, "final-state_part_in_r²SCAN_eV": -3.72}], "in_r²SCAN": {"bader_charge_without_and_with_the_hole_e": [-0.68, -1.58], "species'_gain_of_bader_electrons_with_the_hole": 0.87, "correction_for_the_hole's_images_already_included_eV": 0.0}}, {"line": "C 1s", "atom": "C3", "which_is": "C in C4F3, bonded to F and C, and to Si and Ti of the surface", "atoms_like_it_with_itself": 1, "bond_lengths_ang": {"F": [1.34], "C": [1.39], "surface Si": [1.9], "surface Ti": [2.52]}, "height_over_the_clean_face's_outermost_heavy_atom_ang": 1.6, "binding_energy_eV": {"r²SCAN": 285.25, "RPBE": 285.2, "PBEsol": 285.4}, "shifts": [{"from": "free C4F6's C bonded to 2 F and C", "eV": {"r²SCAN": -7.09, "RPBE": -6.85, "PBEsol": -6.72}, "initial-state_part_in_r²SCAN_eV": -3.19, "final-state_part_in_r²SCAN_eV": -3.9}], "in_r²SCAN": {"bader_charge_without_and_with_the_hole_e": [-0.19, -0.78], "species'_gain_of_bader_electrons_with_the_hole": 0.94, "correction_for_the_hole's_images_already_included_eV": 0.0}}, {"line": "C 1s", "atom": "C4", "which_is": "C in C4F3, bonded to F and C, and to Si of the surface", "atoms_like_it_with_itself": 1, "bond_lengths_ang": {"F": [1.35], "C": [1.37], "surface Si": [1.89]}, "height_over_the_clean_face's_outermost_heavy_atom_ang": 1.8, "binding_energy_eV": {"r²SCAN": 285.1, "RPBE": 285.06, "PBEsol": 285.26}, "shifts": [{"from": "free C4F6's C bonded to 2 F and C", "eV": {"r²SCAN": -7.23, "RPBE": -6.99, "PBEsol": -6.86}, "initial-state_part_in_r²SCAN_eV": -3.64, "final-state_part_in_r²SCAN_eV": -3.59}], "in_r²SCAN": {"bader_charge_without_and_with_the_hole_e": [-0.15, -0.79], "species'_gain_of_bader_electrons_with_the_hole": 0.82, "correction_for_the_hole's_images_already_included_eV": 0.0}}, {"line": "F 1s", "atom": "F5", "which_is": "F in C4F3, bonded to C", "atoms_like_it_with_itself": 3, "bond_lengths_ang": {"C": [1.34]}, "height_over_the_clean_face's_outermost_heavy_atom_ang": 2.8, "binding_energy_eV": {"r²SCAN": 686.15, "RPBE": 686.13, "PBEsol": 686.21}, "shifts": [{"from": "free C4F6's F bonded to C (the mean of 6 such atoms, at 694.42 eV in r²SCAN, which lie from 693.71 to 694.79)", "eV": {"r²SCAN": -4.51, "RPBE": -4.42, "PBEsol": -4.35}, "initial-state_part_in_r²SCAN_eV": -1.59, "final-state_part_in_r²SCAN_eV": -2.92}], "in_r²SCAN": {"bader_charge_without_and_with_the_hole_e": [-0.65, 0.03], "species'_gain_of_bader_electrons_with_the_hole": 0.74, "range_of_the_like_atoms'_initial-state_shifts_from_this_one_eV": [-0.07, 0.16], "correction_for_the_hole's_images_already_included_eV": -0.02}}, {"line": "C 1s", "atom": "C6", "which_is": "C in C4F3, bonded to F and 2 C", "atoms_like_it_with_itself": 1, "bond_lengths_ang": {"F": [1.33], "C": [1.37, 1.43]}, "height_over_the_clean_face's_outermost_heavy_atom_ang": 2.3, "binding_energy_eV": {"r²SCAN": 286.12, "RPBE": 286.0, "PBEsol": 286.16}, "shifts": [{"from": "free C4F6's C bonded to 2 C and F", "eV": {"r²SCAN": -4.28, "RPBE": -4.19, "PBEsol": -4.09}, "initial-state_part_in_r²SCAN_eV": -0.72, "final-state_part_in_r²SCAN_eV": -3.56}], "in_r²SCAN": {"bader_charge_without_and_with_the_hole_e": [0.64, -0.53], "species'_gain_of_bader_electrons_with_the_hole": 0.86, "correction_for_the_hole's_images_already_included_eV": 0.0}}, {"line": "Ti 2p3/2", "atom": "Ti7", "which_is": "surface Ti bonded to 7 Si, and to F and 2 C of the species", "atoms_like_it_with_itself": 1, "bond_lengths_ang": {"Si": "2.67 to 2.91", "species F": [1.83], "species C": [2.4, 2.52]}, "height_over_the_clean_face's_outermost_heavy_atom_ang": 0.2, "binding_energy_eV": {"r²SCAN": 454.53, "RPBE": 454.49, "PBEsol": 454.47}, "shifts": [{"from": "the substrate's own line", "eV": {"r²SCAN": 1.17, "RPBE": 1.1, "PBEsol": 1.11}, "initial-state_part_in_r²SCAN_eV": 1.45, "final-state_part_in_r²SCAN_eV": -0.28}], "in_r²SCAN": {"bader_charge_without_and_with_the_hole_e": [1.54, 1.14], "correction_for_the_hole's_images_already_included_eV": 0.0}}, {"line": "Si 2p3/2", "atom": "Si8", "which_is": "surface Si bonded to Si and 4 Ti, and to C of the species", "atoms_like_it_with_itself": 1, "bond_lengths_ang": {"Si": [2.58], "Ti": [2.62, 2.64, 2.83, 2.88], "species C": [1.9]}, "height_over_the_clean_face's_outermost_heavy_atom_ang": 0.0, "binding_energy_eV": {"r²SCAN": 99.4, "RPBE": 99.47, "PBEsol": 99.55}, "shifts": [{"from": "the substrate's own line", "eV": {"r²SCAN": 0.43, "RPBE": 0.39, "PBEsol": 0.39}, "initial-state_part_in_r²SCAN_eV": 0.38, "final-state_part_in_r²SCAN_eV": 0.05}], "in_r²SCAN": {"bader_charge_without_and_with_the_hole_e": [0.21, -0.36], "correction_for_the_hole's_images_already_included_eV": 0.0}}, {"line": "Ti 2p3/2", "atom": "Ti9", "which_is": "surface Ti bonded to 8 Si, and to F of the species", "atoms_like_it_with_itself": 2, "bond_lengths_ang": {"Si": "2.63 to 2.89", "species F": [1.8]}, "height_over_the_clean_face's_outermost_heavy_atom_ang": 0.1, "binding_energy_eV": {"r²SCAN": 454.46, "RPBE": 454.44, "PBEsol": 454.4}, "shifts": [{"from": "the substrate's own line", "eV": {"r²SCAN": 1.11, "RPBE": 1.04, "PBEsol": 1.04}, "initial-state_part_in_r²SCAN_eV": 1.31, "final-state_part_in_r²SCAN_eV": -0.2}], "in_r²SCAN": {"bader_charge_without_and_with_the_hole_e": [1.5, 1.09], "range_of_the_like_atoms'_initial-state_shifts_from_this_one_eV": [0.0, 0.12], "correction_for_the_hole's_images_already_included_eV": 0.0}}, {"line": "Si 2p3/2", "atom": "Si10", "which_is": "surface Si bonded to 2 Si and 4 Ti, and to C of the species", "atoms_like_it_with_itself": 1, "bond_lengths_ang": {"Si": [2.54, 2.58], "Ti": [2.57, 2.68, 2.79, 2.97], "species C": [1.89]}, "height_over_the_clean_face's_outermost_heavy_atom_ang": 0.0, "binding_energy_eV": {"r²SCAN": 99.44, "RPBE": 99.51, "PBEsol": 99.6}, "shifts": [{"from": "the substrate's own line", "eV": {"r²SCAN": 0.47, "RPBE": 0.44, "PBEsol": 0.44}, "initial-state_part_in_r²SCAN_eV": 0.45, "final-state_part_in_r²SCAN_eV": 0.02}], "in_r²SCAN": {"bader_charge_without_and_with_the_hole_e": [0.22, -0.39], "correction_for_the_hole's_images_already_included_eV": 0.0}}], "agreement_of_the_functionals": {"shifts_whose_sign_they_agree_on": 10, "shifts_whose_sign_they_disagree_on": 0, "their_mean_span": "0.18 eV, or 4% of the shifts' mean size"}, "clean_face's_top_atoms'_binding_energies_in_r²SCAN_eV": ["Si bonded to 2 Si and 4 Ti, 0.1 Å deep: 99.04", "Ti bonded to 8 Si, 0.1 Å deep: 453.74", "Ti bonded to 10 Si, 2.2 Å deep: 453.35", "Ti bonded to 10 Si, 2.1 Å deep: 453.68", "Si bonded to 2 Si and 5 Ti, 2.2 Å deep: 99.11"], "structure": {"about": "In Å, with z along the outward normal. The atoms with lines are numbered, and the rest of the species and the slab's nearest atoms follow.", "cell_ang": [[12.547, 0.0, 0.0], [-1.763, 12.492, 0.0], [0.0, 0.0, 21.0]], "atoms": ["F1 0.00 0.00 0.00", "C2 0.03 -3.66 -0.44", "C3 0.66 -4.88 -0.28", "C4 -1.83 -2.14 -0.11", "F5 0.62 -5.52 0.90", "C6 -0.82 -2.90 0.43", "Ti7 -1.39 -5.10 -1.72", "Si8 1.38 -5.68 -1.84", "Ti9 3.28 -3.51 -1.78", "Si10 -2.42 -2.50 -1.86", "F 3.42 -3.52 0.01", "F -2.10 -5.47 -0.08", "F -0.64 -2.94 1.74", "F -2.55 -1.38 0.75", "Ti -0.40 -0.33 -1.74", "Si 0.61 -2.84 -2.02", "Si -4.16 -4.35 -1.99", "Ti -2.68 -1.16 -4.04", "Si 1.77 -6.88 -4.09", "Si -1.75 -3.77 -4.01", "Ti 0.95 -4.30 -4.03", "Si 2.41 -1.03 -1.99", "Ti 2.24 -8.17 -1.96", "Si 3.65 -4.86 -4.03", "Ti -5.03 -1.93 -2.01", "Si -0.44 -7.66 -1.95", "Si 2.71 -2.22 -4.08", "Si 4.02 -6.21 -1.90", "Si -0.83 -6.39 -4.04", "Si 5.88 -4.28 -2.01", "Si -3.21 0.21 -2.00", "Si 4.94 -1.16 -1.99", "Si -3.09 -7.44 -2.03", "Si -4.43 -3.24 -4.11", "Si 3.11 -10.57 -2.04", "Ti 5.42 -2.72 -4.00", "Ti -3.56 -5.86 -4.00", "Si 0.52 -10.26 -1.97"]}, "run_times": ["the ground state of a slab in VASP, in PBEsol and then RPBE and then r²SCAN (106 atoms): 3,113 s on 16 vCPUs (AMD EPYC).", "a core hole of a slab in VASP, in PBEsol and then RPBE and then r²SCAN, 10 runs (106 atoms): 2,431 to 5,865 s each on 16 vCPUs (AMD EPYC, Intel Xeon)."]}